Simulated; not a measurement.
{"formula": "CsTlO2", "space_group": "R-3m", "property": "electric field gradients and quadrupole couplings", "method": {"name": "r²SCAN", "program": "dft", "known_error": "In our tests on 74 crystals, 83 quadrupole couplings of various elements lay typically 10% from the measured ones, and within 25% four times in five, though small ones can be far off."}, "notes": ["The gradients are for atoms at rest. Vzz is the tensor's principal value of largest size. A coupling is the size of eQVzz/h, for the isotope's tabulated quadrupole moment Q (Stone, IAEA, INDC(NDS)-0833, 2021).", "Spin–orbit coupling is left out, which can move the gradients at and beside Tl. In our tests it moved some heavy elements' by next to nothing, and Bi's in Bi₂Se₃ by over half.", "We haven't compared a gradient at Tl with measurement, so the known error doesn't cover it.", "The remaining notes are on the crystal's structure and ground state.", "The gap in r²SCAN is typically 20 to 30% too narrow, by our tests."], "structure": {"cell": {"a": 3.551, "c": 20.112}, "sites": [["Cs", "3a", 0, 0, 0], ["Tl", "3b", 0, 0, 0.5], ["O", "6c", 0, 0, 0.2237]], "relaxed_in": "r²SCAN", "starting_structure": "a calculated one from the Materials Cloud three-dimensional crystals database, as copied in the data set Massive Atomic Diversity"}, "values": {"sites": {"Cs": {"Vzz_1e21_V_per_m2": -22.2, "asymmetry": 0.0, "isotope": "133Cs", "quadrupole_coupling_size_MHz": 1.85, "highest_NQR_line_MHz": 0.395}, "Tl": {"Vzz_1e21_V_per_m2": 15.0, "asymmetry": 0.0}, "O": {"Vzz_1e21_V_per_m2": -4.29, "asymmetry": 0.0, "Vzz_axis": "along c", "isotope": "17O", "quadrupole_coupling_size_MHz": 2.65, "highest_NQR_line_MHz": 0.796}}}, "ground_state": {"method": "r²SCAN", "program": "dft", "energy_above_hull_meV_per_atom": 26, "magnetic_order": "none"}, "notes_on_the_results": {"notes": ["By Löwdin's projections, O's p orbital along the axis of Vzz holds 1.68 electrons, and the two across it 1.59 each on average. These counts move charge from anions to cations, so they compare only between sites with like neighbours, and to about 0.03 electron. In our tests an imbalance of under 0.2 electron followed the gradient poorly.", "The remaining notes are on the crystal's structure and ground state.", "The crystal lies 26 meV per atom above another structure of this formula, one from OQMD in space group C2/c."]}, "run_times": {"this_property": ["r²SCAN single point with electric field gradients (4 atoms, 578 k-points): 5 s on 4 vCPUs (AMD EPYC).", "r²SCAN single point (4 atoms, 578 k-points): 5 s on 4 vCPUs (AMD EPYC).", "Together these used 40 vCPU-seconds."]}}